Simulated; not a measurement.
{"property": "formation energy and charge levels of a defect in a 2D semiconductor or insulator", "host": "monolayer antimonene (buckled honeycomb)", "formula": "Sb", "defect": "the atoms of NH on a site of Sb", "symbol": "NH_Sb", "series": ["Groups on a site of Sb, in monolayer antimonene, with what is put in changing", "Monolayers with NH on the site of an atom, with the host changing"], "method": "Plane-wave PAW DFT in our DFT code, on a free-standing monolayer that repeats only in its plane, with no symmetry and no vibrations. r²SCAN+rVV10 made 91 rough relaxations in a cell of 24 sites at one k-point, from different sites, remade bonds, random moves and net spins, and from the lowest neutral shapes among 120 relaxations in a learned potential. The search had no starts from the learned potential PET-MAD. In 3,051 other cases its starts gave a neutral form over 0.1 eV (4% of a typical gap) below the other first starts' in 1.0%, and such a form of another defect in 2.4%. That test covered only neutral states. r²SCAN+rVV10 relaxed the lowest few at each charge in the main cell of 72 sites at Γ, and HSE06, which has no dispersion here, relaxed the lowest few of those, and each charge's shape at the next. r²SCAN+rVV10 also tried HSE06's lowest. rev-vdW-DF2 relaxed only r²SCAN+rVV10's lowest, or failing that HSE06's. Each of these three functionals has its own lattice, which is held. Forces were brought under 0.025 eV/Å. The charges from −2 to +2 were tried. The screened hybrid is a single point on HSE06's structure. It is r²SCAN with a share of exact exchange that follows the sheet's calculated screening, from 7% at short range to 100% at long range. Spin–orbit coupling is only in the values that name it, which are single points with any moment along the normal. Each listed charge's lowest state in the main cell was tested by our DFT code's search for lower electronic states. A charged cell is corrected to a lone defect by our own form of the dielectric-slab correction (after Komsa and others, Phys. Rev. X 4, 031044), with r²SCAN+rVV10's static polarisabilities and the far atoms' potentials.", "lab_check_and_known_error": "This kind missed its lab check for levels, sites and ionisation energies, and passed it for the type of doping. The levels were measured by tunnelling in Mo and W dichalcogenides on substrates, while these sheets are free, and are themselves uncertain by 0.1 to 0.35 eV. With spin–orbit shifts added, HSE06's one-electron levels missed 21 measured depths by 0.30 eV on average (14% of the gap, against a mark of 10%), mostly by being shallower, and ordered 87% of clearly different pairs rightly. Its charge transition levels missed 12 by 0.29 eV (15%), the screened hybrid's by 0.27 (14%), and both ordered only 55% rightly. HSE06 had the measured type of doping in 24 of 26 cases, and the site, shape or spin in 10 of 14, some of them measured on thicker crystals, and two hosts' ionisation energies missed by 3% on average. Before doubtful measurements were set aside those were 25 of 29, 10 of 15 and, for three hosts, 6%. No formation energy was checked against a measurement. In r²SCAN+rVV10, and mostly in Mo and W dichalcogenides, a cell about twice as large moved formation energies and levels by 0.02 eV on average (under 1% of the mean energy or gap), though a shallow carrier's can move by 0.2. In that functional VASP repeated 49 formation energies to 0.02 eV on average (0.7% of their mean size), and 99 levels to under 0.01 eV (0.3% of the gap). In 59 cases from across this kind, a search with three times the starts found an HSE06 state that was over 0.1 eV lower (4% of a typical gap) at 10 of 195 charges, by up to 0.85 eV, though at none in a Mo or W dichalcogenide.", "definitions": "A defect counts as named while its guests stay near their sites and no other atom leaves its own by most of a bond. Other defects of the same atoms, such as swaps, weren't searched in full. Charge transition levels are thermodynamic, between the lowest shapes and spins found at each charge, and include the weakly screened energy of charging a sheet in vacuum. Of the band gaps, only the screened hybrid's and G₀W₀'s have that energy too, so a level just beyond another method's edge (a negative depth) can be inside a free sheet's gap. The screened hybrid's depths can be a few tenths of an eV too large, as its gap is mostly wider than G₀W₀'s and lacks spin–orbit coupling. A substrate or a dielectric would narrow the gap, and make donors and acceptors shallower. A carrier spreads over the cell if its mean weight on the outer half of the atoms is over 60% of that on all. A charge that is only such a carrier isn't counted, and a method that doesn't hold a charge has no value for its levels. A defect that is positive at mid-gap acts as a donor, and one that is negative as an acceptor, while a neutral one may still be a deep trap. There two charges are given where a level lies within 0.1 eV, and a neutral defect's spread carrier counts as given up. The screening length is 2π times the in-plane polarisability. One-electron levels are Kohn–Sham eigenvalues above that method's valence band, aligned by the far atoms with no charge correction. They're among the ten bands on either side of the last filled one, less those that spread over the cell. Without spin or spin–orbit coupling each holds two electrons. HSE06's solid reservoirs have r²SCAN+rVV10's cells, which are scaled to its own minimum unless they hold layers, chains or molecules. In a limit that is rich in one of the host's elements, the monolayer sets the other's, and no further compound is considered. A method in which the monolayer is unstable against its elements has no such limits. Heights count from the bent sheet, and nearest atoms are in Å from the defect's middle, with z along the normal. Moments are Hirshfeld's. A small v is a vacancy.", "notes": ["NH_Sb(0) ended with another shape in rev-vdW-DF2 than it started with.", "At the charge +2, r²SCAN+rVV10 didn't hold a further hole at the defect.", "At the charge -2, r²SCAN+rVV10 didn't hold a further electron at the defect."], "host_values": {"lattice_constants_Å": {"HSE06": [4.08], "r²SCAN+rVV10": [4.071], "rev-vdW-DF2": [4.098]}, "bonds_in_HSE06_Å": {"Sb–Sb": [2.85]}, "band_gap_eV": {"HSE06": 1.8, "screened hybrid": 2.53, "r²SCAN+rVV10": 1.5, "rev-vdW-DF2": 1.22, "r²SCAN+rVV10 with spin–orbit coupling": 1.23, "G₀W₀ from r²SCAN, on HSE06's structure": 2.48}, "valence_band_from_the_vacuum_eV": {"HSE06": -5.24, "screened hybrid": -5.63, "r²SCAN+rVV10": -5.07, "rev-vdW-DF2": -4.96, "r²SCAN+rVV10 with spin–orbit coupling": -4.8}, "static_screening_length_in_r²SCAN+rVV10_Å": 31.1}, "formation_energy_when_neutral_eV": {"from N₂ gas, H₂ gas and solid Sb (R-3m)": {"HSE06": 1.54, "r²SCAN+rVV10": 1.23, "rev-vdW-DF2": 1.13}, "with Sb from the monolayer itself": {"HSE06": 1.6, "r²SCAN+rVV10": 1.42, "rev-vdW-DF2": 1.33}}, "charge_with_the_Fermi_level_at_mid_gap": {"HSE06": "0", "screened hybrid": "0", "r²SCAN+rVV10": "0", "rev-vdW-DF2": "0"}, "charges_stable_within_the_gap": {"HSE06": [1, 0, -1], "screened hybrid": [1, 0, -1]}, "charge_transition_levels": [{"transition": "(+1/0)", "from_the_vacuum_eV": {"HSE06": -4.71, "screened hybrid": -4.8, "r²SCAN+rVV10": -4.72, "rev-vdW-DF2": -4.75, "r²SCAN+rVV10 with spin–orbit coupling": -4.71}, "above_the_valence_band_eV": {"HSE06": 0.53, "screened hybrid": 0.82, "r²SCAN+rVV10": 0.35, "rev-vdW-DF2": 0.21, "r²SCAN+rVV10 with spin–orbit coupling": 0.09}, "below_the_conduction_band_eV": {"HSE06": 1.27, "screened hybrid": 1.7, "r²SCAN+rVV10": 1.15, "rev-vdW-DF2": 1.01, "r²SCAN+rVV10 with spin–orbit coupling": 1.14}}, {"transition": "(0/-1)", "from_the_vacuum_eV": {"HSE06": -3.81, "screened hybrid": -3.82, "r²SCAN+rVV10": -3.83, "rev-vdW-DF2": -3.82, "r²SCAN+rVV10 with spin–orbit coupling": -3.84}, "above_the_valence_band_eV": {"HSE06": 1.43, "screened hybrid": 1.81, "r²SCAN+rVV10": 1.24, "rev-vdW-DF2": 1.13, "r²SCAN+rVV10 with spin–orbit coupling": 0.97}, "below_the_conduction_band_eV": {"HSE06": 0.37, "screened hybrid": 0.72, "r²SCAN+rVV10": 0.26, "rev-vdW-DF2": 0.09, "r²SCAN+rVV10 with spin–orbit coupling": 0.27}}], "agreement_of_the_methods": "HSE06, r²SCAN+rVV10 and rev-vdW-DF2 agree on the sign of the formation energy from the elements, and span 0.41 eV, or 27% of the largest. HSE06, screened hybrid, r²SCAN+rVV10 and rev-vdW-DF2 agree on its charge at mid-gap. From the vacuum, the 4 functionals' (+1/0) levels span 0.09 eV, or 5% of HSE06's gap. From the vacuum, the 4 functionals' (0/-1) levels span 0.02 eV, or 1% of HSE06's gap.", "states": [{"charge": 1, "method": "HSE06", "net_spin_μB": 0, "structure": "One N lies 0.76 Å inwards from a site of Sb, with 1 H at 1.02 Å and 3 Sb at 2.23 Å. One H lies 0.26 Å outwards from a site of Sb, with 1 N at 1.02 Å. Around a taken site of Sb, Sb–Sb has closed from 4.08 to 3.58 Å (×3). The sheet bends by 0.2 Å across the cell.", "Bader_charges_e": ["N -1.38", "H +0.39"], "one_electron_levels_in_the_gap_eV": {"HSE06": ["1.08: empty, 87% on Sb, 8% on N, 5% on H"], "r²SCAN+rVV10 with spin–orbit coupling": ["0.46 (×2): empty"]}, "charge_correction_eV": 0.61, "nearest_atoms": ["N 0.00 0.00 0.00", "H 0.00 0.00 1.02", "Sb -1.79 -1.03 -0.85", "Sb 1.79 -1.03 -0.85", "Sb 0.00 2.07 -0.85", "Sb 2.00 3.38 0.76", "Sb -1.93 -3.43 0.76", "Sb 3.93 0.04 0.76", "Sb 1.93 -3.43 0.76", "Sb -3.93 0.05 0.75", "Sb -2.01 3.39 0.75"]}, {"charge": 0, "method": "HSE06", "net_spin_μB": 1, "structure": "One N lies 0.62 Å inwards and 0.52 Å sideways from a site of Sb, with 1 H at 1.02 Å and 2 Sb at 2.08 Å. From it, that site's other neighbours are 1 Sb at 3.39 Å. One H lies 0.39 Å outwards and 0.61 Å sideways from a site of Sb, with 1 N at 1.02 Å. Around a taken site of Sb, Sb–Sb has closed from 4.08 to 3.48 Å. The sheet bends by 0.1 Å across the cell.", "largest_moments_μB": ["Sb 0.68"], "Bader_charges_e": ["N -1.40", "H +0.37"], "one_electron_levels_in_the_gap_eV": {"HSE06": ["0.11: up, filled, 98% on Sb", "1.31: down, empty, 94% on Sb"], "r²SCAN+rVV10 with spin–orbit coupling": ["0.76: empty"]}, "nearest_atoms": ["N 0.04 -0.02 0.17", "H -0.04 0.02 1.19", "Sb -1.43 -1.18 -0.74", "Sb 0.31 1.83 -0.74", "Sb 2.76 -1.59 -1.11", "Sb -1.60 3.25 0.85", "Sb -3.61 -0.23 0.84", "Sb 2.44 3.03 0.82", "Sb -1.40 -3.63 0.82", "Sb 2.58 -3.78 0.66", "Sb 4.56 -0.35 0.66", "Sb -3.67 2.12 -0.75"], "next_states_found": [{"higher_by_eV": {"HSE06": 0.1}, "net_spin_μB": 1, "structure": "One N lies 0.89 Å inwards from a site of Sb, with 1 H at 1.02 Å and 3 Sb at 2.26 Å. One H lies 0.14 Å outwards from a site of Sb, with 1 N at 1.02 Å."}, {"higher_by_eV": {"HSE06": 0.14}, "net_spin_μB": 1, "structure": "One N lies 0.41 Å inwards and 0.76 Å sideways from a site of Sb, with 1 H at 1.01 Å and 2 Sb at 2.09 Å. From it, that site's other neighbours are 1 Sb at 3.75 Å. One H lies 0.16 Å sideways from a site of Sb, with 1 N at 1.01 Å. Around a taken site of Sb, Sb–Sb has closed from 4.08 to 3.47 Å. The sheet bends by 0.2 Å across the cell."}]}, {"charge": -1, "method": "HSE06", "net_spin_μB": 0, "structure": "One N lies 0.40 Å inwards and 0.73 Å sideways from a site of Sb, with 1 H at 1.02 Å and 2 Sb at 2.10 Å. From it, that site's other neighbours are 1 Sb at 3.75 Å. One H lies 0.30 Å inwards and 0.30 Å sideways from a site of Sb, with 1 N at 1.02 Å. Around a taken site of Sb, Sb–Sb has closed from 4.08 to 3.43 Å. The sheet bends by 0.2 Å across the cell.", "Bader_charges_e": ["N -1.37", "H +0.36"], "one_electron_levels_in_the_gap_eV": {"HSE06": ["0.76: filled, 90% on Sb, 7% on H"], "r²SCAN+rVV10 with spin–orbit coupling": ["0.45 (×2): filled"]}, "charge_correction_eV": 0.61, "nearest_atoms": ["N -0.44 0.26 0.41", "H 0.44 -0.26 0.48", "Sb -1.69 -1.01 -0.71", "Sb 0.03 1.96 -0.71", "Sb 2.49 -1.43 -1.22", "Sb -1.88 3.40 0.85", "Sb -3.89 -0.07 0.85", "Sb 2.26 -3.51 0.66", "Sb 4.17 -0.20 0.66", "Sb 2.11 3.21 0.87", "Sb -1.72 -3.44 0.87", "Sb -3.97 2.29 -0.74"], "next_states_found": [{"higher_by_eV": {"HSE06": 0.04}, "net_spin_μB": 0, "structure": "One N lies 0.20 Å inwards and 0.69 Å sideways from a site of Sb, with 1 H at 1.02 Å and 2 Sb at 2.08 Å. From it, that site's other neighbours are 1 Sb at 3.73 Å. One H lies 0.66 Å outwards and 1.20 Å sideways from a site of Sb, with 1 N at 1.02 Å. Around a taken site of Sb, Sb–Sb has closed from 4.08 to 3.38 Å. The sheet bends by 0.3 Å across the cell."}]}], "lowest_neutral_shapes_of_the_search": [{"method": "r²SCAN+rVV10, roughly, in the small cell", "above_the_lowest_eV": 0.0, "net_spin_μB": 1, "structure": "One N lies 0.69 Å inwards and 0.45 Å sideways from a site of Sb, with 1 H at 1.02 Å and 2 Sb at 2.10 Å. From it, that site's other neighbours are 1 Sb at 3.13 Å. One H lies 0.33 Å outwards and 0.56 Å sideways from a site of Sb, with 1 N at 1.02 Å. Around a taken site of Sb, Sb–Sb has closed from 4.07 to 3.51 Å."}, {"method": "r²SCAN+rVV10, roughly, in the small cell", "above_the_lowest_eV": 0.02, "net_spin_μB": 1, "structure": "One N lies 0.46 Å inwards and 0.54 Å sideways from a site of Sb, with 1 H at 1.02 Å and 2 Sb at 2.09 Å. From it, that site's other neighbours are 1 Sb at 3.42 Å. One H lies 0.52 Å outwards and 0.80 Å sideways from a site of Sb, with 1 N at 1.02 Å. Around a taken site of Sb, Sb–Sb has closed from 4.07 to 3.45 Å."}, {"method": "r²SCAN+rVV10, roughly, in the small cell", "above_the_lowest_eV": 0.07, "net_spin_μB": 1, "structure": "One N lies 0.86 Å inwards from a site of Sb, with 1 H at 1.03 Å and 3 Sb at 2.21, 2.30 and 2.32 Å. One H lies 0.16 Å outwards and 0.07 Å sideways from a site of Sb, with 1 N at 1.03 Å."}, {"method": "r²SCAN+rVV10, roughly, in the small cell", "above_the_lowest_eV": 0.14, "net_spin_μB": 1, "structure": "One N lies 0.27 Å inwards and 0.78 Å sideways from a site of Sb, with 1 H at 1.02 Å and 2 Sb at 2.11 Å. From it, that site's other neighbours are 1 Sb at 3.72 Å. One H lies 0.16 Å outwards and 0.15 Å sideways from a site of Sb, with 1 N at 1.02 Å. Around a taken site of Sb, Sb–Sb has closed from 4.07 to 3.44 Å."}], "run_times": ["r²SCAN+rVV10 single point in our DFT code (24 atoms): 11 s on 4 vCPUs (AMD EPYC).", "r²SCAN+rVV10 rough relaxations of the search, up to eight in turn, in our DFT code, 19 runs (25 atoms): 47 to 1,529 s each on 4 vCPUs (AMD EPYC 9755).", "relaxations with a learned potential, and not DFT (25 atoms): 8 s on one shared H100.", "r²SCAN+rVV10 single point in our DFT code, 5 runs (72 to 73 atoms): 57 to 224 s each on 16 vCPUs (AMD EPYC, AMD EPYC 9755, Intel Xeon).", "r²SCAN+rVV10 relaxation in our DFT code, 10 runs (73 atoms): 201 to 839 s each on 16 vCPUs (AMD EPYC 9755).", "HSE06 single point in our DFT code (72 atoms): 11 s on one H200.", "HSE06 relaxation in our DFT code, 10 runs (73 atoms): 18 to 37 s each on one H100.", "HSE06 search for a lower electronic state in our DFT code, 4 runs (73 atoms): 41 to 51 s each on one H100.", "r²SCAN+rVV10 search for a lower electronic state in our DFT code, 4 runs (73 atoms): 347 to 548 s each on 16 vCPUs (AMD EPYC 9755).", "screened hybrid single point in our DFT code (72 atoms): 38 s on one H200.", "screened hybrid single point with a search for a lower electronic state in our DFT code, 3 runs (73 atoms): 59 to 128 s each on one H100.", "rev-vdW-DF2 single point in our DFT code (72 atoms): 94 s on 16 vCPUs (Intel Xeon).", "rev-vdW-DF2 relaxation with a search for a lower electronic state in our DFT code, 3 runs (73 atoms): 193 to 809 s each on 16 vCPUs (AMD EPYC 9755).", "r²SCAN+rVV10 spin–orbit single point in our DFT code (72 atoms): 11 s on one H200.", "r²SCAN+rVV10 spin–orbit single point with a search for a lower electronic state in our DFT code, 3 runs (73 atoms): 14 to 37 s each on one H100.", "r²SCAN+rVV10 search for a lower electronic state in our DFT code, in which at least one calculation stopped for want of memory (73 atoms): 300 s on 16 vCPUs (AMD EPYC 9755).", "r²SCAN+rVV10 search for a lower electronic state in our DFT code (73 atoms): 18 s on one H100."]}